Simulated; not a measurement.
{"formula": "Zr2V3Al", "space_group": "R-3m", "property": "magnetic ground state among collinear orders", "method": {"name": "r²SCAN", "program": "dft", "known_error": "On metals of V to Ni other than oxides and halides in our tests, it told rightly whether a magnet has a net moment or is an antiferromagnet in 82 of 96, made strong magnets' net moments 14% too large on average, and gave moments to 13 of 22 that have no magnetic order. Its competing phases and elements may have used any of our builds. Put on one zero, their energies agreed within 0.13 meV per atom in nine of ten, but about one magnetic run in fifty ended in another state."}, "notes": ["The moments are spins alone, and a site's is that within a sphere whose radius is about 0.4 of its atom's shortest bond.", "Plain r²SCAN's moments in the antiferromagnetic metals that we tested were about right where the measured ones are large, but 1 to 2 μB too high where those are about 2 μB or less. Plain r²SCAN also gives moments, small or large, to many metals that have no magnetic order."], "caution": "Some of these results are doubtful; see the notes after them.", "values": {"magnetic_order": "antiferromagnetic", "kind_of_order_is_decided_in_this_method": true, "net_moment_μB_per_formula_unit": 0.0, "site_moments_μB": {"Zr": [0.23, -0.23], "V": [1.35, -1.35, 1.3, -1.3]}, "list_of_orders": [{"order": "spins opposed in 2/3 of the V–V pairs at 2.61 Å, 2/3 at 4.51 Å and 2/3 at 4.70 Å", "energy_meV_per_magnetic_atom": -7.3}, {"order": "parallel spins", "energy_meV_per_magnetic_atom": 0}, {"order": "the ground state's order (spins opposed in 2/3 of the V–V pairs at 2.61 Å, 1/3 at 4.51 Å and 2/3 at 4.70 Å)", "energy_meV_per_magnetic_atom": 0.6}, {"order": "spins opposed in 2/3 of the V–V pairs at 2.61 Å, 2/3 at 4.51 Å and 1/3 at 4.70 Å", "energy_meV_per_magnetic_atom": 2.0}]}, "structure": {"cell": {"a": 5.187, "c": 13.503}, "sites": [["Zr", "6c", 0, 0, 0.3779], ["V", "9d", 0.5, 0, 0.5], ["Al", "3a", 0, 0, 0]], "relaxed_in": "r²SCAN", "starting_structure": "a calculated one from the Alexandria database"}, "ground_state": {"method": "r²SCAN", "program": "dft", "energy_above_hull_meV_per_atom": 64}, "notes_on_the_results": {"notes": ["By their coarse meshes of k-points, the list's energies can be several meV off.", "Spins are opposed in 2/3 of the V–V pairs at 2.59 Å.", "This is the lowest state found from nine collinear starts. The list's distances and energies, per V, are from rougher runs with fewer k-points, on the structure relaxed from parallel spins. With the two compared states relaxed and with the full k-points, this state lies 17.3 meV per V below parallel spins. The order that is lowest in the list ends 8.1 meV per V above this one. The list leaves out further states, from +9.1 up.", "In its magnetic order, a distortion strains the crystal by up to 1.5% and shifts atoms by up to 0.09 Å, which is averaged out in the structure that is given."]}}